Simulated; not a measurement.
{"molecule": "AlMe2(NH3)", "what": "The cross section and rate for the ionisation of amminedimethylaluminium by electrons, with its polarisability, in the gas", "formula": "C2H9AlN", "ligands": {"Me": "methyl", "NH3": "ammine"}, "about": "Each species is calculated as one molecule in vacuum, in its lowest form found. Molecules are chosen to fill series, and some have never been made.", "series": ["The ions of MMe2(NH3), in the gas", "The ions of Al(NH3)X2, in the gas", "The ions of AlMe2L (L neutral), in the gas", "The ions of AlMeₙ(NH3), in the gas"], "method": {"structure": "The lowest form found of the neutral, a doublet, from starts that the learned potential OrbMol-v2 proposed. It was relaxed in ωB97X-D3(BJ), in PySCF.", "cross_section": "The binary-encounter-Bethe (BEB) model of Kim and Rudd (Phys. Rev. A 50, 3954), a formula with no fitted constant, on the binding and kinetic energies of Hartree–Fock orbitals from PySCF 2.15.1. Those are in def2-TZVP. The level with the largest share (97%) of the orbital that ωB97X-D3(BJ)'s ion lacks is moved to ωB97M-V's vertical ionisation energy, as is any that lies above that, and the others keep Hartree–Fock's energies, which are often too deep. The rates depend strongly on those levels, so they're rougher than the peak. It's the total over all the ions that a collision gives, but leaves out excitation followed by autoionisation. Orbitals of like energies are listed together. Atoms beyond Ne have that basis uncontracted, and SBKJC core potentials, after Huo and Kim (Chem. Phys. Lett. 319, 576). Ionisation from those cores is left out.", "on_G₀W₀'s_levels": "The same sum, on ωB97X-D3(BJ)'s orbitals in that basis, with their binding energies from PySCF's G₀W₀ (density-fitted, by analytic continuation), and with no level moved. Each estimates a band of the photoelectron spectrum, without spin–orbit coupling, though beyond about 20 eV a real band often breaks up into satellites. Levels that DFT puts deeper than 40 eV only keep DFT's energies, and are marked so. A level's make-up is Löwdin's, in the free atoms' orbitals. Each spin has levels of its own, which only roughly stand for the ion's multiplets.", "dipole_and_polarisability": "ωB97M-V without its VV10 term, in PySCF, with all electrons in x2c-TZVPPall and diffuse functions. The polarisability is the electronic part alone, from the dipole in small static fields."}, "checks_against_measurements": ["On 13 measured peak cross sections of main-group molecules (etchants, CO2 and halides of Si, Ga, Ge and Sn), BEB on Hartree–Fock's levels is off by a mean of 1.54 Å² (20.6%), and it misses the limits that were set beforehand (20% in values, 50% in their differences, and 85% of those with the right sign). Its mean signed error is -9.8%, and its largest is 3.71 Å². Its differences between related molecules are 38% off, and 10 of the 11 that are clearly not zero have the right sign. On those 13, BEB on G₀W₀'s levels is off by 22.7%, and misses the limits too. On 7 more (alcohols, oxides of nitrogen and C2H2), which are too few to judge, the two are off by 12.5% and 20.6%, or 16.1% and 19.5% with a rough value for SiMe4.", "The rates, and the cross sections away from the peak, aren't checked.", "On 240 measured photoelectron bands up to 20 eV, of 50 small closed-shell molecules with no metal (matched in order), G₀W₀ is off by a mean of 0.24 eV (1.6%) and at most 1.0 eV, which passes the limit of 3% that was set beforehand. On 58 measured first bands of closed shells, many with heavy atoms, G₀W₀ is off by a mean of 0.15 eV (1.3%) and at most 0.5 eV, which passes the limit of 3% that was set beforehand. Radicals' aren't checked.", "On 16 measured polarisabilities (of hydrides, halides, three metallocenes and OsO4), ωB97M-V is off by a mean of 0.31 Å³ (3.6%), which passes the limit of 6% that was set beforehand, as do its trends. It had no case like this one, so this counts as unchecked."], "vertical_ionisation_energy_eV": {"ωB97M-V": 5.69, "PBE0-D3(BJ)": 5.91, "r²SCAN-D4": 5.95, "B2GP-PLYP-D3(BJ)": 5.82, "CCSD(T)": 5.88}, "Hartree–Fock_orbitals_[binding_eV,kinetic_eV,electrons]": [[6.4, 13.0, 1, "moved to the ionisation energy"], [9.8, 26.9, 1], [10.1, 27.3, 1], [11.5, 26.2, 1], [12.0, 26.8, 1], [13.7, 24.8, 6], [14.0, 23.9, 2], [16.1, 34.4, 2], [19.5, 36.2, 4], [24.1, 31.6, 4], [33.6, 49.2, 2], [303.8, 435.9, 4], [425.3, 601.8, 2]], "BEB_cross_section_Å²": {"8 eV": 0.988, "10 eV": 1.67, "12 eV": 2.47, "15 eV": 3.98, "20 eV": 6.79, "30 eV": 10.5, "50 eV": 13.1, "70 eV": 13.3, "100 eV": 12.5, "200 eV": 9.51, "500 eV": 5.4, "1000 eV": 3.23}, "its_peak": {"eV": 63, "Å²": 13.3}, "BEB_rate_coefficient_for_Maxwellian_electrons_m³_per_s": {"kT = 2 eV": {"value": 2.2e-15, "with_the_methods'_highest_and_lowest_ionisation_energies": [1.8e-15, 2.2e-15]}, "kT = 3 eV": {"value": 8.6e-15, "with_the_methods'_highest_and_lowest_ionisation_energies": [7.6e-15, 8.6e-15]}, "kT = 5 eV": {"value": 3.2e-14, "with_the_methods'_highest_and_lowest_ionisation_energies": [3e-14, 3.2e-14]}, "kT = 10 eV": {"value": 1.2e-13, "with_the_methods'_highest_and_lowest_ionisation_energies": [1.2e-13, 1.2e-13]}}, "on_G₀W₀'s_levels": {"G₀W₀_levels_[binding_eV,kinetic_eV,electrons,make-up]": [[6.1, 13.9, 1, "56% Al 3p, 23% Al 3s"], [9.2, 27.6, 1, "76% C 2p"], [9.5, 27.9, 1, "77% C 2p"], [10.8, 27.8, 1, "60% C 2p"], [11.2, 28.6, 1, "55% C 2p"], [13.0, 25.3, 6, "58% C 2p, 38% H 1s"], [13.3, 24.3, 2, "58% C 2p, 38% H 1s"], [14.8, 33.4, 2, "68% N 2p"], [18.6, 36.9, 4, "66% N 2p, 31% H 1s"], [21.2, 32.4, 4, "51% C 2s, 39% H 1s"], [29.7, 50.0, 2, "60% N 2s, 34% H 1s"], [278.0, 435.5, 4, "99% C 1s", "DFT's"], [393.9, 601.4, 2, "100% N 1s", "DFT's"]], "BEB_cross_section_Å²": {"8 eV": 0.669, "10 eV": 1.37, "12 eV": 2.27, "15 eV": 4.11, "20 eV": 7.23, "30 eV": 11.3, "50 eV": 14.1, "70 eV": 14.3, "100 eV": 13.4, "200 eV": 10.2, "500 eV": 5.76, "1000 eV": 3.44}, "its_peak": {"eV": 62, "Å²": 14.3}, "BEB_rate_coefficient_for_Maxwellian_electrons_m³_per_s": {"kT = 2 eV": 1.7e-15, "kT = 3 eV": 7.6e-15, "kT = 5 eV": 3.2e-14, "kT = 10 eV": 1.3e-13}, "agreement": "Its first level, at 6.11 eV, is 7% above ωB97M-V's vertical ionisation energy. Its peak is 7% above that on Hartree–Fock's levels, and its rate at kT = 3 eV is 11% below theirs."}, "in_ωB97M-V": {"dipole_moment_D": 4.76, "mean_polarisability_Å³": 14.2}, "atoms_in_ωB97X-D3(BJ)_Å": "Al 0.000 0.000 0.000; C 0.204 -0.279 1.954; H 0.071 -1.342 2.219; H 1.218 0.005 2.297; H -0.524 0.288 2.560; C 1.502 -0.633 -1.132; H 1.465 -0.254 -2.168; H 1.509 -1.735 -1.202; H 2.480 -0.340 -0.704; N 0.437 2.053 -0.051; H -0.223 2.587 0.507; H 0.411 2.414 -1.001; H 1.370 2.216 0.323", "run_times": ["ωB97X-D3(BJ) relaxations of a neutral species, with its vibrations, and its single points in four functionals and with spin–orbit coupling, and its ions at that structure, its Hartree–Fock orbitals and its dipole in small fields, in PySCF (13 atoms): 471 s on 4 vCPUs (AMD EPYC).", "ωB97X-D3(BJ) single points of a neutral and its cation, with the neutral's Hartree–Fock orbitals and G0W0 levels, in PySCF (13 atoms): 61 s on 4 vCPUs (Intel Xeon)."]}